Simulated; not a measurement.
{"formula": "Rb2VO2F3", "space_group": "Pnma", "property": "refractive index and optical absorption", "method": {"name": "r²SCAN by independent particles, moved to HSE06's gap, without excitons, local fields, phonons or spin–orbit coupling", "program": "dft", "known_error": "In our tests on 54 crystals with direct gaps over 1.2 eV, it missed the refractive index measured below the gap by 3% on average, while Abbe numbers were about a quarter too high, and absorption near the edge was often only half the measured."}, "notes": ["The onsets share the error of HSE06's gap. In our tests on 35 oxides of early transition metals to which it gave over 4 eV, HSE06's gap was always wider than the measured one, mostly an edge of absorption, by 1.0 eV on average.", "The remaining notes are on the crystal's structure and ground state.", "In a chromate or an alkali metal's vanadate, the gap in r²SCAN can be too wide, as four were by 15 to 23% in our tests."], "structure": {"cell": {"a": 7.551, "b": 5.813, "c": 11.807}, "sites": [["Rb", "4c", 0.0218, 0.25, 0.2169], ["Rb", "4c", 0.3203, 0.25, 0.9125], ["V", "4c", 0.3063, 0.25, 0.5728], ["O", "8d", 0.1901, 0.0297, 0.6157], ["F", "4a", 0, 0, 0], ["F", "4c", 0.2284, 0.25, 0.4206], ["F", "4c", 0.4759, 0.25, 0.6871]], "relaxed_in": "r²SCAN", "starting_structure": "a guess, made by putting other elements into another crystal's structure, and relaxing or resizing it with learned potentials"}, "values": {"refractive_index_at_long_wavelengths": 1.68, "electronic_permittivity": 2.83, "refractive_index_at_589_nm": 1.71, "refractive_index_at_589_nm_by_polarisation": {"along a": 1.66, "along b": 1.85, "along c": 1.61}, "birefringence_at_long_wavelengths": 0.217, "birefringence_at_589_nm": 0.243, "abbe_number": 34, "onset_of_direct_absorption_at_1_per_μm_eV": 5.11, "onset_above_band_gap_eV": 0.3, "onset_of_direct_absorption_at_10_per_μm_eV": 5.15, "direct_absorption_at_589_nm_per_μm": 0, "efficiency_of_an_ideal_solar_cell_0.5_μm_thick_by_direct_absorption_percent": 0.0}, "ground_state": {"method": "r²SCAN", "program": "dft", "energy_above_hull_meV_per_atom": 0, "magnetic_order": "none"}, "notes_on_the_results": {"notes": ["Every transition is moved up by 1.39 eV, which makes the least direct gap 4.81 eV, as in HSE06. That is also its band gap.", "The transition across r²SCAN's least direct gap, at Γ, is forbidden or nearly so: its Kane energy 2|p|²/m is under 0.01 eV. The first transition at that point whose mean Kane energy is 1 eV or more lies 0.35 eV higher.", "Some polarisation reaches 1 per μm at 4.91 eV, and at 5.40 eV all of them do, a spread of 0.50 eV. By axis, it is first reached at 5.40 eV along a, 4.91 eV along b and 5.19 eV along c. In between, the strongest absorption falls back to 0.47 per μm, at 5.08 eV.", "Up to 12 eV, the mean ε₂, smoothed by 0.1 eV, has 7 peaks, of which the lowest in energy and the most prominent are 0.93 at 5.2 eV, 2.1 at 5.8 eV, 4.5 at 6.5 eV and 3.5 at 9.1 eV."]}, "run_times": {"this_property": ["HSE06 single point with band energies (32 atoms, 18 k-points, bands at 6 k-points): 54 s on 16 vCPUs (Intel Xeon).", "r²SCAN single point with independent-particle optics (32 atoms, 36 k-points, 18-point k-mesh for the optics, 254 bands, k·p interpolation between the k-points): 3.9 min on 4 vCPUs (Intel Xeon).", "r²SCAN single point with independent-particle optics (32 atoms, 36 k-points, 1 k-point for the optics, 73 empty bands): 76 s on 4 vCPUs (Intel Xeon).", "Together these used 35 vCPU-minutes."]}}